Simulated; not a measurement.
{"formula": "Sb3TeS6", "space_group": "P2_1/m", "property": "vacancy", "of": {"defect": "Sb vacancy", "charge": 0}, "method": {"name": "r²SCAN+rVV10 supercell, relaxed in a fixed cell", "program": "dft", "known_error": "In 25 pure metals the vacancy's energy was 0.3 eV from the measured one on average and up to 1.1 eV off; no alloy or metallic compound was checked, and of magnetic compounds only two oxides, whose O vacancies were 0.3 and 0.9 eV too high."}, "notes": ["An element's sites are numbered in the order in which the structure lists them.", "The values leave out spin–orbit coupling."], "structure": {"cell": {"a": 12.329, "b": 4.098, "c": 11.532, "beta": 114.3}, "sites": [["Sb", "2e", 0.0634, 0.25, 0.3544], ["Sb", "2e", 0.4018, 0.25, 0.8579], ["Sb", "2e", 0.6397, 0.25, 0.5379], ["Te", "2e", 0.8431, 0.25, 0.016], ["S", "2e", 0.0443, 0.25, 0.8927], ["S", "2e", 0.2386, 0.25, 0.2982], ["S", "2e", 0.4353, 0.25, 0.0828], ["S", "2e", 0.4885, 0.25, 0.6277], ["S", "2e", 0.762, 0.25, 0.1745], ["S", "2e", 0.8737, 0.25, 0.4983]], "relaxed_in": "r²SCAN+rVV10", "starting_structure": "a calculated one from the Alexandria database"}, "values": {"formation_energy_with_its_atom_put_in_its_element_eV": null, "element_as": null, "change_of_net_moment_muB": null}, "ground_state": {"method": "r²SCAN+rVV10", "program": "dft", "energy_above_hull_meV_per_atom": 102, "magnetic_order": "none"}, "notes_on_the_results": {"notes": ["Its energy isn't settled. Of the 38 atoms over 5.2 Å away, it moves 17 by more than the 0.5 Å that is allowed. The largest such move is Te's 0.80 Å, so the supercell may be too small for it, or the crystal unstable. The crystal itself has a lower form, into which the defect lets it relax. With the atom put back, the supercell of 60 atoms relaxes to 14 meV per atom under the crystal, or 0.83 eV in all. There Te has moved furthest, by 0.84 Å, and to within 0.1 Å the space group is Pm. It seems to shift the Fermi level of so small a supercell, which can make its energy far too high. In a supercell of 60 atoms that repeats every 11.5 Å, the calculation gave 1.23 eV for the vacancy on Sb2, against rhombohedral Sb (space group R-3m). The vacancy is set against the supercell relaxed without it, which lies 0.83 eV under the undistorted crystal. A lone vacancy's energy in this crystal may be very different, so nothing here counts as a value. A learned potential (PET-OMat) finds the crystal itself ready to distort, as DFT does, so DFT started from the undistorted crystal. Other minima weren't looked for, and one may be lower."]}, "run_times": {"this_property": ["The learned potential PET-OMat, relaxations of a supercell with a vacancy (59 atoms, 3 defect positions): 70 s on 16 vCPUs (Intel Xeon).", "r²SCAN+rVV10 relaxation in a fixed cell, 4 runs (16 k-points): from 2.0 min (59 atoms, 11 steps) to 4.6 min (59 atoms, 16 steps) on 16 vCPUs (Intel Xeon), summing to 14 min.", "r²SCAN+rVV10 single point, 4 runs: from 9 s (20 atoms, 48 k-points) to 3.1 min (60 atoms, 90 k-points) on 16 vCPUs, summing to 5.2 min.", "Together these used 5.3 vCPU-hours.", "Its runs, timed or not, include those on the perfect crystal, but not any shared ones behind its element's energy."]}}